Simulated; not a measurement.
{"property": "capture of carriers at a defect's level", "host": "4H-SiC", "formula": "SiC", "space_group": "P6_3mc", "defect": "O on a site of C next to O on a site of C", "symbol": "O_C–O_C", "level": "(0/-1)", "lies_on": "the hexagonal site of C and the hexagonal site of C", "series": ["Capture at the levels of O_C–O_C in 4H-SiC", "Capture at the (0/-1) level of O_C in 4H-SiC, alone and with a neighbouring defect"], "method": "Every value is calculated by DFT, and not measured, in our plane-wave PAW DFT code. Each is under its method's name: the screened hybrid HSE06; DD-r²SCAN, which is r²SCAN with a share of 1/ε∞ = 0.151 of unscreened exact exchange; the middle-range hybrid HISS; or plain r²SCAN, whose gap is too narrow. The cell has 160 sites, on r²SCAN's lattice, with a shifted 2×2×2 k-mesh and smooth cutoffs centred on 510 eV (HSE06 and HISS) and 540 eV (DD-r²SCAN and r²SCAN). Each charge's start came from a search of many sites, shapes and spins in r²SCAN and HSE06, on an earlier build. HSE06 relaxed those starts. To find two states that a downhill path joins, one charge's structure is then given the other charge and relaxed. Each method relaxed both states at those spins, and followed each along the line through the minima, with closed shells kept unpolarised. Lower electronic states were searched for at both minima's structures, and not at the other points. The points take a looser SCF tolerance than the default, which moved a test's energy by under 0.2 meV. Where the carrier leaves its orbital on the defect, the difference of the two curves is extended as a straight line. Levels have Kumagai and Oba's correction (Phys. Rev. B 89, 195205), and count from that method's own band edges. The ions beyond the cell are added, as a second vibration that a point charge displaces, to the relaxation energies, Huang–Rhys factors, light, barriers and cross-sections. Cross-sections follow Alkauskas, Yan and Van de Walle (Phys. Rev. B 90, 075202), on each method's anharmonic curves. All take HSE06's electron–phonon coupling with the bands within 26 meV of the edge, uncorrected for the cell's charge, and a point charge's Sommerfeld factor at HSE06's harmonic mean mass. That analysis is by our own code. There is no spin–orbit coupling, dispersion term, vibrational entropy or narrowing of the gap by vibrations.", "lab_check": {"result": "This kind missed most of the marks that were set before it was compared with measurements. Only its levels passed. The figures are HSE06's, mostly for Si, Ge and GaN, and no gate oxide or silicon nitride was checked.", "levels": "Passed in HSE06 and DD-r²SCAN, and missed in the other two. 55 of 57 were found, and missed by 0.13 eV on average (10% of the gap), and by up to 0.67. DD-r²SCAN's missed by 0.13, HISS's by 0.18 and r²SCAN's by 0.28. Differences within a host missed by 0.14 eV, which is 90% of their mean size, though those over 0.2 eV had the right sign in 93% of pairs. The only three in oxides (Ga₂O₃ and ZnO) were all about 0.4 eV too shallow (34 to 71% of their depth). HSE06's gaps of GaN and AlN are 8% too narrow, and the other hybrids' 5 to 16% too wide. Oxides' gaps may be further off.", "relaxation_energies": "Missed. 20 were too large by 0.17 eV on average (53% of the measured mean), as an offset and not a factor, and the other hybrids' were larger still. In GaN about 0.07 eV of that comes from how the measured ones are defined. Changes within a host were good to 28%, and those over 0.1 eV had the right sign in 96% of pairs. Ten phonon energies were 37% too low, largely as they leave out the ions beyond the cell.", "light": "Missed. All 16 energies were too low, by 0.45 eV on average (17%; DD-r²SCAN's missed by 12% and HISS's by 11%) and by up to 1.3 in ZnO, though changes over 0.2 eV within a host all had the right sign. Ten widths in GaN were within 11% on average, but their order was unreliable.", "cross_sections": "Missed badly. 30 of 44 got a value. The 16 that release under three times their relaxation energy were off by a median factor of 10, and by up to 10⁵. The other 14 were off by a median factor of about 6,000, and by up to 10¹⁰ or more, nearly all too low, as were all 7 at attractive centres.", "barriers": "Missed. The cross-sections' own had a value for only 11, which missed by 0.02 eV on average, or as much as their size. Of the 16 classical barriers on the curves, 8 were under 0.1 eV, and the rest were 0.12 to 2.3 eV. So a high barrier or a small cross-section here doesn't show that the real capture is slow."}, "known_error": "A random sample, of 69 levels of 25 defects, was repeated in HSE06 in a cell about twice as large, at one k-point. In gaps over 2 eV the levels moved by 0.3% of the gap on average, the relaxation energies by 1.5% of their mean and the barriers by 5% of theirs. In narrower gaps those were 1.3%, 7% and 27%, the last mostly in a few cases. Cross-sections typically moved under twofold, but at worst by over 10⁵ (in Ge). By the later, fuller set of those repeats, about one in nine distances between the minima, and one in seven Huang–Rhys factors, moved by 10% or more. Searching 26 crossings in all coordinates changed their barriers by about 20% of their mean, and lowered 5 by over 0.1 eV. In a small cell, VASP's HSE06 repeated 172 sums of the two relaxation energies to 0.3% of their mean in the wider gaps, and to 0.5% in the narrower. In one more it ended in another electronic state, and was 55% higher. A barrier that rests on an extended curve is rough. Searching 61 defects again, with three times the random moves, found a lower state at 7 of their 183 stable charges (4%).", "definitions": "Q is the mass-weighted distance along the straight line from the higher charge's minimum (x = 0) to the lower's (x = 1). A charge's relaxation energy is its energy at the other's structure above its own minimum. Its phonon energy is from the cell's curvature along Q about that minimum, and its Huang–Rhys factor counts the phonons in its relaxation. A barrier on the curves is the least classical energy at which the two states meet, with the carrier at its band's edge. Tunnelling or a crossing off the line can make a real activation energy far lower, and a repulsive centre's field adds to it. Marcus's is (released − λ)²/4λ, for the mean relaxation energy λ, where the two are within twofold. A capture is inverted if it releases more than the final charge's relaxation energy. Light's energies are vertical ones, between the level and that band's edge. They're given where they lie in the gap and both charges keep the carrier on the defect, and don't show that it glows. A width is at half height, for a Gaussian. It takes one vibration along the line for all those in the cell, and so is narrower than they would give wherever soft and stiff ones both take part. A cross-section is for direct capture by many phonons alone, into one final structure, and is the coefficient over √(3kT/m), with the density-of-states mass. It leaves out capture through excited or hydrogen-like states, other vibrations, Auger capture and light, so a real one can be far larger. The carrier is taken to be in its band, though many oxides trap holes by themselves. A host's atom between the sites, with an empty site beside it, has sometimes just swung aside by about 1 Å, with its bonds whole. A small v is a vacancy.", "notes_with_values_in_HSE06_unless_they_name_another_method": ["Some of these results are doubtful; see the notes after them."], "band_gap_eV": {"HSE06": 3.14, "DD-r²SCAN": 3.5, "HISS": 3.68, "r²SCAN": 2.61}, "level_above_valence_band_eV": {"HSE06": 3.08, "DD-r²SCAN": 3.17, "HISS": 3.51, "r²SCAN": 2.59}, "distance_between_the_minima_u½Å": {"HSE06": 2.51, "DD-r²SCAN": 2.65, "HISS": 2.7, "r²SCAN": 2.56}, "longest_move_of_an_atom_Å": {"HSE06": 0.28, "DD-r²SCAN": 0.3, "HISS": 0.31, "r²SCAN": 0.29}, "part_of_each_relaxation_energy_from_ions_beyond_the_cell_eV": 0.09, "states": [{"charge": 0, "net_spin_μB": 0, "structure_in_HSE06": "One O lies 0.46 Å from a 4-fold site of C, with 3 Si at 1.78 to 1.88 Å. One O lies between the sites, with 2 Si at 1.67 to 1.72 Å. A 4-fold site of C is empty, 3.48 Å from the O and 1.35 Å from the O. Those two atoms are 2.37 Å apart. Of the host's other atoms, these have drawn together: Si–Si from 3.08 to 2.33 Å.", "relaxation_energy_eV": {"HSE06": 0.61, "DD-r²SCAN": 0.64, "HISS": 0.72, "r²SCAN": 0.57}, "phonon_energy_meV": {"HSE06": 29, "DD-r²SCAN": 29, "HISS": 31, "r²SCAN": 28}, "Huang_Rhys_factor": {"HSE06": 18.0, "DD-r²SCAN": 20.0, "HISS": 21.0, "r²SCAN": 18.0}}, {"charge": -1, "net_spin_μB": 1, "structure_in_HSE06": "One O lies 0.55 Å from a 4-fold site of C, with 3 Si at 1.74 to 1.93 Å and 1 O at 2.26 Å. One O lies between the sites, with 3 Si at 1.66 to 1.92 Å. A 4-fold site of C is empty, 3.58 Å from the O and 1.60 Å from the O. Those two atoms are 2.26 Å apart. Of the host's other atoms, these have drawn together: Si–Si from 3.08 to 2.35 Å.", "relaxation_is_a_rough_one_from_an_extended_curve_in": "HSE06, DD-r²SCAN, HISS and r²SCAN", "relaxation_energy_eV": {"HSE06": 0.5, "DD-r²SCAN": 0.63, "HISS": 0.62, "r²SCAN": 0.49}, "phonon_energy_meV": {"HSE06": 31, "DD-r²SCAN": 33, "HISS": 33, "r²SCAN": 31}, "Huang_Rhys_factor": {"HSE06": 14.0, "DD-r²SCAN": 17.0, "HISS": 17.0, "r²SCAN": 14.0}}], "electron_capture": {"reaction": "O_C–O_C(0) + e⁻ → O_C–O_C(-1)", "centre": "neutral", "energy_released_eV": {"HSE06": 0.06, "DD-r²SCAN": 0.33, "HISS": 0.17, "r²SCAN": 0.02}, "barrier_on_the_curves_eV": {"DD-r²SCAN": 0.05}, "Marcus's_barrier_eV": {"HSE06": 0.11, "DD-r²SCAN": 0.04, "HISS": 0.09, "r²SCAN": 0.12}, "absorbed_light_that_frees_the_carrier_eV": {"HSE06": 0.67, "DD-r²SCAN": 0.97, "HISS": 0.89, "r²SCAN": 0.58}, "direct_multiphonon_cross_section_at_300_K_cm²": {"HSE06": 1.7e-16, "DD-r²SCAN": 6.8e-15, "HISS": 3.5e-16, "r²SCAN": 7.4e-17}, "its_range_among_the_hybrids_in_decades": 1.6, "in_HSE06": {"coupling_eV_per_u½Å": 0.058, "coupling_taken_at": "O_C–O_C(-1)", "Sommerfeld_factor_at_300_K": 1.0, "coefficient_at_300_K_cm³_per_s": 3.4e-09, "cross_section_cm²": {"150 K": 1.1e-17, "450 K": 4.6e-16}, "its_activation_energy_near_300_K_eV": 0.08}}, "hole_capture": {"reaction": "O_C–O_C(-1) + h⁺ → O_C–O_C(0)", "centre": "attractive", "energy_released_eV": {"HSE06": 3.08, "DD-r²SCAN": 3.17, "HISS": 3.51, "r²SCAN": 2.59}, "barrier_on_the_curves_eV": {"HSE06": "over 2.5", "DD-r²SCAN": "over 2.5", "HISS": "over 2.5", "r²SCAN": "over 2.5"}, "Marcus's_barrier_eV": {"HSE06": "over 2.5", "DD-r²SCAN": "over 2.5", "HISS": "over 2.5", "r²SCAN": 2.0}, "emitted_light_eV": {"HSE06": 2.48, "DD-r²SCAN": 2.53, "HISS": 2.79, "r²SCAN": 2.02}, "its_width_at_0_K_eV": {"HSE06": 0.35, "DD-r²SCAN": 0.35, "HISS": 0.37, "r²SCAN": 0.34}, "doubts_on_the_cross_section": "In HSE06 the capture releases over three times its relaxation energy, where one vibration gives far too little, and other routes usually take over. An attractive centre often captures much faster through its hydrogen-like states.", "direct_multiphonon_cross_section_at_300_K_cm²": {"HSE06": "under 1e-24", "DD-r²SCAN": "under 1e-24", "HISS": "under 1e-24", "r²SCAN": "under 1e-24"}, "in_HSE06": {"coupling_eV_per_u½Å": 0.032, "coupling_taken_at": "O_C–O_C(-1)", "Sommerfeld_factor_at_300_K": 13.0}}, "agreement_between_methods": {"the_level_lies": {"in the gap's upper half": "HSE06, DD-r²SCAN, HISS and r²SCAN"}, "the_lower_barrier_on_the_curves_is": {"the electron's": "HSE06, DD-r²SCAN, HISS and r²SCAN"}, "the_electron's_capture_is": {"not inverted": "HSE06, DD-r²SCAN, HISS and r²SCAN"}, "the_hole's_capture_is": {"inverted": "HSE06, DD-r²SCAN, HISS and r²SCAN"}, "range_of_λ_among_the_hybrids_as_percent_of_its_mean": 20}, "atoms_in_HSE06": {"orbital_that_takes_the_carrier": "By Löwdin's projections at x = 0.5 and one k-point, which can make like atoms differ, it has 20% on Si2 (mostly p), 11% on Si5 (mostly p) and 10% on Si6 (mostly p), and 11% on the half of the atoms that is furthest from the defect.", "bonds_and_near_distances_that_change_most_Å_from_0_to_-1": ["Si7–O2 2.278 → 1.917", "Si2–O2 1.717 → 1.858", "Si2–C1 1.855 → 1.941", "Si7–C2 1.881 → 1.965", "C4–Si5 1.872 → 1.945", "Si8–C3 1.923 → 1.868"], "columns": "atom | place at x = 0, in Å from the defect's middle | move to x = 1, in Å | moments at x = 0 and 1, in μB", "nearest_atoms": ["O1 | 1.92 -0.08 -0.23 | 0.09 -0.05 -0.07 | 0.00 0.01", "O2 | -0.36 0.30 0.28 | 0.26 -0.03 0.09 | 0.00 0.03", "Si1 | -0.64 -1.27 0.77 | 0.09 -0.01 0.02 | 0.00 0.06", "Si2 | -1.38 1.65 0.60 | -0.14 -0.18 -0.06 | 0.00 0.20", "Si3 | 3.15 -1.10 0.55 | 0.03 -0.02 -0.01 | 0.00 0.00", "Si4 | 1.55 -0.21 -2.00 | 0.03 -0.01 -0.01 | 0.00 0.01", "Si5 | -2.97 -1.24 0.59 | 0.08 0.15 0.01 | 0.00 0.12", "Si6 | -1.65 -0.28 -1.92 | 0.03 0.05 0.02 | 0.00 0.11", "Si7 | 1.50 1.59 0.54 | -0.13 -0.10 0.00 | 0.00 0.00", "C1 | 0.06 2.60 -0.08 | -0.10 -0.05 -0.01 | 0.00 0.00", "C2 | 3.07 2.44 -0.06 | -0.06 -0.04 0.01 | 0.00 0.00", "C3 | -3.02 2.39 -0.05 | -0.07 0.06 -0.01 | 0.00 0.04", "C4 | -3.13 -2.97 -0.09 | 0.02 0.08 0.02 | 0.00 0.02", "Si8 | -3.07 4.21 0.57 | -0.01 0.00 -0.01 | 0.00 0.02"]}, "curves_in_HSE06": {"columns": "x | Q in u½Å | the cell's energy in eV above its own minimum, of O_C–O_C(0) | of O_C–O_C(-1). Brackets mark a point that the curve leaves out, as one charge's electrons are changing their state there or before it, and a dash one that wasn't obtained.", "points": ["-1.66 | -4.17 | 2.611 | –", "-1.26 | -3.17 | 1.418 | –", "-0.88 | -2.20 | 0.631 | –", "-0.50 | -1.26 | 0.186 | (0.606)", "0.00 | 0.00 | 0.000 | (0.364)", "0.25 | 0.63 | 0.037 | 0.258", "0.50 | 1.26 | 0.137 | 0.139", "0.75 | 1.88 | 0.294 | 0.041", "1.00 | 2.51 | 0.517 | 0.000", "1.48 | 3.72 | 1.220 | 0.216", "1.77 | 4.46 | 1.931 | 0.647", "2.07 | 5.21 | 3.002 | 1.452", "2.35 | 5.91 | 4.432 | 2.659"]}, "host_crystal": {"primitive_cell_Å": ["3.0779 0.0000 0.0000", "-1.5390 2.6655 0.0000", "0.0000 0.0000 10.0772"], "supercell_matrix": [[0, 4, 0], [2, -1, -1], [-5, -2, 0]], "nearest_image_Å": 12.3, "means_over_directions_in_r²SCAN": {"optical_permittivity": 6.64, "static_permittivity": 10.0, "mean_longitudinal_optical_phonon_meV": 121}, "masses_of_one_band_and_valley_in_HSE06": {"electron": {"density_of_states": 0.35, "harmonic_mean": 0.34}, "hole": {"density_of_states": 1.6, "harmonic_mean": 0.68}}}, "notes_on_the_results": {"notes_with_values_in_HSE06_unless_they_name_another_method": ["In O_C–O_C(0), O has left its site.", "In O_C–O_C(-1), O has left its site."]}, "run_times": ["HSE06 relaxation and search for lower electronic states in our DFT code, 3 runs (160 atoms): 26 to 30 s each on one H100.", "HSE06 in our DFT code: both charges' relaxations, the points of both curves, and the searches for lower electronic states (160 atoms): 195 s on one H100.", "HSE06 relaxation of the perfect supercell, and band edges in the primitive cell, in our DFT code (160 atoms): 17 s on one H200.", "HSE06 electron–phonon couplings with the band edges in our DFT code (160 atoms): 142 s on one H100.", "DD-r²SCAN in our DFT code: both charges' relaxations, the points of both curves, and the searches for lower electronic states (160 atoms): 332 s on one H100.", "DD-r²SCAN relaxation of the perfect supercell, and band edges in the primitive cell, in our DFT code (160 atoms): 22 s on one H200.", "HISS in our DFT code: both charges' relaxations, the points of both curves, and the searches for lower electronic states (160 atoms): 272 s on one H100.", "HISS relaxation of the perfect supercell, and band edges in the primitive cell, in our DFT code (160 atoms): 24 s on one H200.", "r²SCAN in our DFT code: both charges' relaxations, the points of both curves, and the searches for lower electronic states (160 atoms): 1,533 s on 32 vCPUs (AMD EPYC 9755).", "r²SCAN relaxation of the perfect supercell, and band edges in the primitive cell, in our DFT code (160 atoms): 27 s on 32 vCPUs (AMD EPYC)."]}